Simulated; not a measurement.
{"formula": "Sr7SnP6", "space_group": "Ibam", "property": "relaxed structure and formation energy", "method": {"name": "r²SCAN+rVV10", "program": "dft"}, "notes": ["A learned potential took the relaxation's first steps, and DFT finished it. No distortion of lower symmetry was looked for, except any that an order of spins or orbitals brings, so the crystal may be unstable against one.", "The values with spin–orbit coupling rest on a further run, with no atom moved. All the others leave it out.", "The hull is built from a list of measured and predicted phases of these elements, in the same method. Most of those were relaxed by a learned potential and then loosely by DFT, which in a few left the potential's cell as it was.", "A label such as Sr1 counts that element's sites, in the structure's order.", "Our list of phases has no other structure of this formula, so none was compared.", "The gap in r²SCAN+rVV10 is typically 20 to 30% too narrow, by our tests."], "structure": {"cell": {"a": 7.906, "b": 14.343, "c": 15.444}, "sites": [["Sr", "4a", 0, 0, 0.25], ["Sr", "8j", 0.2165, 0.0486, 0], ["Sr", "16k", 0.1222, 0.2848, 0.1301], ["Sn", "4b", 0.5, 0, 0.25], ["P", "8j", 0.1104, 0.8442, 0], ["P", "16k", 0.2008, 0.3868, 0.3191]], "relaxed_in": "r²SCAN+rVV10", "before_relaxation": {"source": "a calculated one from the Alexandria database", "space_group": "Ibam", "cell": {"a": 7.927, "b": 14.465, "c": 15.558}, "sites": [["Sr", "4a", 0, 0, 0.25], ["Sr", "8j", 0.2161, 0.0487, 0], ["Sr", "16k", 0.1226, 0.2848, 0.1297], ["Sn", "4b", 0.5, 0, 0.25], ["P", "8j", 0.1104, 0.8447, 0], ["P", "16k", 0.2013, 0.3866, 0.3196]]}}, "values": {"formation_energy_eV_per_atom": -1.127, "energy_above_hull_meV_per_atom": 89, "cohesive_energy_eV_per_atom": 3.87, "band_gap_eV": 1.32, "gap_is_direct": false, "least_direct_gap_eV": 1.41, "density_g_per_cm3": 3.48, "volume_Å3_per_atom": 31.27, "magnetic_order": "none", "formation_energy_with_spin_orbit_eV_per_atom": -1.126, "band_gap_with_spin_orbit_eV": 1.32, "least_direct_gap_with_spin_orbit_eV": 1.41, "dimensions_of_bonding": 3, "is_polar": false, "nearest_neighbours_Å": {"Sn–P": 2.51, "Sr–P": 2.94}, "neighbours": {"Sr1": "4 P at 3.06 Å [SrP₄, with angles of 79, 116 and 139°]", "Sr2": "4 P (1 at 3.01, 2 at 3.02 and 1 at 3.05 Å) [SrP₄, with angles of 92, 105, 111 and 136°]", "Sr3": "5 P at 2.94 to 3.32 Å", "Sn": "4 P at 2.51 Å [SnP₄, with angles of 99, 102 and 130°]", "P1": "6 Sr at 3.01 to 3.29 Å", "P2": "1 Sn at 2.51 Å and 5 Sr at 2.94 to 3.32 Å"}, "shortest_distances_of_other_pairs_Å": {"Sr–Sr": 3.7, "Sr–Sn": 3.73}, "lowest_mixture_of_other_formulas": [{"formula": "Sr14Sn3P12", "space_group": "R3", "share_of_atoms": 0.691, "formation_energy_eV_per_atom": -1.183, "structure_is_by_analogy": true}, {"formula": "Sr5P4", "space_group": "Cmce", "share_of_atoms": 0.214, "formation_energy_eV_per_atom": -1.302, "structure_is_by_analogy": true}, {"formula": "SrP", "space_group": "P-62m", "share_of_atoms": 0.095, "formation_energy_eV_per_atom": -1.258, "structure_is_from": "the Materials Project"}], "energy_above_that_mixture_meV_per_atom": 89}, "notes_on_the_results": {"notes": ["Through its 4 P, Sr1 shares edges with 2 Sn, and corners with 16 Sr (Sr–P–Sr 90 to 173°). Through its 4 P, Sr2 shares edges with 3 Sr, and corners with 12 Sr (Sr–P–Sr 90 to 172°) and 2 Sn. Through its 5 P, Sr3 shares edges with 6 Sr and 1 Sn, and corners with 10 Sr (Sr–P–Sr 94 to 173°) and 1 Sn. Through its 4 P, Sn shares edges with 6 Sr, and corners with 8 Sr.", "The formation energy is relative to fcc Sr (ferromagnetic in r²SCAN+rVV10, unlike the real metal; the moments lower that metal by about 8 meV per Sr atom), grey Sn and black P (measured enthalpies usually start from red P or else from white P, which lies higher).", "No moments survive from a start with parallel spins.", "The band gap is indirect, from the zone-boundary point k = (0.5, 0.5, 0) to Γ. The least direct gap lies at Γ. Here k is in the reciprocal axes of the conventional cell."], "on_the_method": {"known_error": "On compounds with a large volume per atom in our tests, it missed measured formation enthalpies by 0.06 eV per atom and volumes by 1.7% on average. Its competing phases and elements may have used any of our builds. Put on one zero, their energies agreed within 0.13 meV per atom in nine of ten, but about one magnetic run in fifty ended in another state."}}, "run_times": {"relaxation_and_ground_state": ["The learned potential PET-MAD, first guess at the structure, which DFT may not use (28 atoms): 16 s on 4 vCPUs (Intel Xeon).", "r²SCAN+rVV10 single point, 2 runs (28 atoms): 13 s (45 k-points) and 15 s (16 k-points, spin-polarised) on 16 vCPUs (AMD EPYC).", "r²SCAN+rVV10 single point (28 atoms, 16 k-points): 22 s on 4 vCPUs (AMD EPYC).", "r²SCAN+rVV10 relaxation (28 atoms, 16 k-points, 4 steps): 15 s on 16 vCPUs (AMD EPYC).", "r²SCAN+rVV10 single point with band energies, 2 runs (28 atoms, 16 k-points): 13 s (bands at 20 k-points) and 24 s (bands at 49 k-points) on 16 vCPUs (AMD EPYC).", "r²SCAN+rVV10+SOC single point with band energies (28 atoms, 16 k-points, bands at 9 k-points): 29 s on 16 vCPUs (AMD EPYC).", "Together these used 32 vCPU-minutes."]}}